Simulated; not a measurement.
{"formula": "HfRhGa", "space_group": "P-62m", "property": "surface energy and work function", "of": {"face": "(1 1 -2 0)", "terminations": ["half a plane of Ga, with 2 Ga at 0.62 Å beneath it as cut", "half a plane of Ga, with 2 Hf at 0.59 Å beneath it as cut"]}, "method": {"name": "r²SCAN on a slab", "program": "dft", "known_error": "In our r²SCAN tests, work functions were 0.2 eV too low on average and up to 0.7 (37 faces of 16 crystals), and five elements' mean surface energies within 21% of measurement; compounds' are untested."}, "notes": ["The surface stress is rough: in our test on one face of a metal, it went from 0.8 to 1.9 N/m with the mesh and the thickness.", "The cut leaves half of one plane on each side, and a face that ends in a whole plane can have very different values.", "The slab's two sides differ, so its energy and stress are their means, and any pair of numbers is in the order of the terminations.", "The slab is bare and stoichiometric. A learned potential (PET-OMat) chose its cut and starting positions, from which r²SCAN relaxed it, with its middle held. A reconstruction may have been missed, and no other thickness was tried.", "The values leave out spin–orbit coupling."], "structure": {"cell": {"a": 7.28, "c": 3.237}, "sites": [["Hf", "3f", 0.3894, 0, 0], ["Rh", "1a", 0, 0, 0], ["Rh", "2d", "1/3", "2/3", 0.5], ["Ga", "3g", 0.7239, 0, 0.5]], "relaxed_in": "r²SCAN", "starting_structure": "a calculated one from the Materials Project", "slab": {"atoms": 54, "thickness_A": 10.9, "surface_cell": {"a": 3.24, "b": 25.22, "gamma": 90.0}}}, "values": {"mean_surface_energy_J_per_m2": 2.11, "work_function_eV": [4.34, 3.74], "mean_tensile_surface_stress_averaged_over_directions_N_per_m": 1.4, "outer_atoms_move_out_from_slab_middle_A": [{"Ga": -0.17}, {"Ga": 0.06}]}, "ground_state": {"method": "r²SCAN", "program": "dft", "energy_above_hull_meV_per_atom": 0, "magnetic_order": "none"}, "notes_on_the_results": {"notes": ["The cut breaks 26.9 Hf–Ga (2.92 to 3.00 Å), 12.2 Hf–Rh (2.77 to 2.83 Å) and 9.8 Rh–Ga (2.58 to 2.66 Å) bonds per nm², for the two new faces together.", "Another cut of this face gives 2.05 J/m², as the mean of its two sides."]}, "run_times": {"this_property": ["The learned potential PET-OMat, first guess at the structure, which DFT may not use (9 atoms): 14 s on 4 vCPUs (AMD EPYC).", "The learned potential PET-OMat, screening and relaxations of candidate slabs, 3 runs (at most 112 atoms): from 50 s (1 face) to 3.2 min (10 faces) on 16 vCPUs (AMD EPYC), summing to 5.5 min.", "r²SCAN relaxation in a fixed cell, 6 runs (cell with vacuum): from 49 s (18 atoms, 60 k-points, 6 steps) to 5.2 min (54 atoms, 24 k-points, 6 steps) on 16 vCPUs, summing to 13 min.", "r²SCAN single point, 8 runs: from 44 s (18 atoms, 136 k-points, cell with vacuum) to 4.1 min (54 atoms, 51 k-points, cell with vacuum) on 16 vCPUs, summing to 15 min.", "r²SCAN single point, 3 runs (9 atoms): from 2.0 min (1,323 k-points) to 2.2 min (1,530 k-points) on 4 vCPUs (AMD EPYC), summing to 6.2 min.", "Together these used 9.4 vCPU-hours.", "These runs were for 6 cuts of its faces together."]}}